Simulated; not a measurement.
{"formula": "Ti4AsN3", "space_group": "P6_3/mmc", "property": "orbital make-up of the electronic states", "method": {"name": "r²SCAN, with Löwdin's projections of the states", "program": "our DFT code", "known_error": "In our tests on 61 crystals, our DFT code and VASP agreed within 0.05 eV on a centre and 1 point on a share nine times in ten, but another choice of orbitals often changes a share by 10 to 60% of itself, and typically moves a centre by 0.1 eV, or by 0.3 for an early metal's d and 0.7 for a metal's p."}, "notes": ["Our DFT code projects the states on free atoms' orbitals, made orthogonal by Löwdin's method, and our own script averages over energy, so counts and shares are approximate.", "A shell's centre is the mean energy of the middle 80% of its filled states, over all its element's atoms, and its marks are the means around their 10% and 90% points. Its count includes its share of the bonds, so a formally empty shell has one too.", "What a shell has below the lowest energy that is counted, as in the 2s bands of N, O and F, is left out, so its count can be short.", "Energies are from the Fermi level, and states are counted down to −12 eV, or −17 for As 4s. A shell may have gaps between its marks, so its centre is a mean and needn't be a level. Weight in a distant band can pull a mark far out, and the centre too.", "Densities of states are of both spins, and are converged to about 5%, except beside narrow peaks and in dips. Those at the Fermi level are averaged over about 0.1 eV, so beside a steep edge they take in its tail.", "The rest of the states lies in shells that aren't named, such as most elements' outer s, or in no orbital, as between the atoms. Most metals' empty p shells aren't projected on, so their neighbours' counts and shares take in part of that weight."], "values": {"filled_shells": {"Ti 3d": {"electrons_per_atom": 2.6, "centre_eV": -3.4, "lower_mark_eV": -6.5, "upper_mark_eV": -0.4}, "As 4s": {"electrons_per_atom": 1.6, "centre_eV": -11.86, "lower_mark_eV": -13.6, "upper_mark_eV": -8.1}, "As 4p": {"electrons_per_atom": 3.6, "centre_eV": -3.92, "lower_mark_eV": -6.4, "upper_mark_eV": -0.9}, "N 2p": {"electrons_per_atom": 4.2, "centre_eV": -5.45, "lower_mark_eV": -7.0, "upper_mark_eV": -3.8}}, "states_at_the_fermi_level_per_eV_per_atom": 0.31, "mean_states_per_eV_per_atom_in_ranges_from_the_fermi_level": {"−1.5 to 0 eV": 0.38, "−0.3 to 0 eV": 0.36, "0 to 0.3 eV": 0.34, "0 to 1.5 eV": 0.65}, "shares_at_the_fermi_level_percent": {"Ti 3d": 87, "N 2p": 7, "As 4p": 4, "As 4s": 1, "the rest": 2}, "states_at_the_fermi_level_per_eV_per_atom_of_its_element": {"Ti 3d": 0.54, "As 4s": 0.015, "As 4p": 0.098, "N 2p": 0.058}}, "structure": {"cell": {"a": 3.075, "c": 21.598}, "sites": [["Ti", "4e", 0, 0, 0.1632], ["Ti", "4f", "1/3", "2/3", 0.0574], ["As", "2c", "1/3", "2/3", 0.25], ["N", "2a", 0, 0, 0], ["N", "4f", "1/3", "2/3", 0.6112]], "relaxed_in": "r²SCAN", "starting_structure": "a calculated one from the Open Quantum Materials Database"}, "ground_state": {"method": "r²SCAN", "program": "our DFT code", "energy_above_hull_meV_per_atom": 69, "magnetic_order": "none"}, "notes_on_the_results": {"notes": ["Within 1.5 eV of the Fermi level the density of states, per eV and atom and averaged over about 0.1 eV, is highest (1.19) at the upper end of that range. Within 1.5 eV of the Fermi level it is lowest (0.17) at the lower end of that range."]}, "run_times": {"this_property": ["Our DFT code, r²SCAN single point with density of states (16 atoms, 507 k-points, 1,875-point k-mesh for the density of states): 16 s on 16 vCPUs (AMD EPYC)."]}}